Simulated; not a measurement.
{"formula": "ScAgBi2", "space_group": "P4/nmm", "property": "relaxed structure and formation energy", "method": {"name": "r²SCAN+rVV10", "program": "dft"}, "notes": ["A learned potential took the relaxation's first steps, and DFT finished it. No distortion of lower symmetry was looked for, except any that an order of spins or orbitals brings, so the crystal may be unstable against one.", "The values with spin–orbit coupling rest on a further run, with no atom moved. All the others leave it out. In our tests on four compounds of Pb, formation energies lay 0.12 eV per atom below measured enthalpies on average without the coupling, and 0.03 below with it.", "The hull is built from a list of measured and predicted phases of these elements, in the same method. Most of those were relaxed by a learned potential and then loosely by DFT, which in a few left the potential's cell as it was.", "In our tests the cohesive energies of 22 transition metals missed by 0.4 eV per atom on average, and a compound carries its elements' errors in proportion.", "Without spin–orbit coupling, which lowers free atoms of Tl, Pb, Bi and Po, the cohesive energy is too high.", "The states at the Fermi level are averaged over about 0.1 eV.", "A label such as Bi1 counts that element's sites, in the structure's order.", "The formation energy is relative to hcp Sc (ferromagnetic in r²SCAN+rVV10, unlike the real metal; the moments lower that metal by about 40 meV per Sc atom), fcc Ag and rhombohedral Bi.", "Our list of phases has no other structure of this formula, so none was compared."], "structure": {"origin_choice": 2, "cell": {"a": 4.385, "c": 10.1}, "sites": [["Sc", "2c", 0.25, 0.25, 0.2588], ["Ag", "2a", 0.75, 0.25, 0], ["Bi", "2b", 0.75, 0.25, 0.5], ["Bi", "2c", 0.25, 0.25, 0.8045]], "relaxed_in": "r²SCAN+rVV10", "before_relaxation": {"source": "a calculated one from the Alexandria database", "space_group": "P4/nmm", "origin_choice": 2, "cell": {"a": 4.475, "c": 10.007}, "sites": [["Sc", "2c", 0.25, 0.25, 0.254], ["Ag", "2a", 0.75, 0.25, 0], ["Bi", "2b", 0.75, 0.25, 0.5], ["Bi", "2c", 0.25, 0.25, 0.8007]]}}, "values": {"formation_energy_eV_per_atom": -0.322, "energy_above_hull_meV_per_atom": 110, "cohesive_energy_eV_per_atom": 3.44, "band_gap_eV": 0.0, "states_at_fermi_level_per_eV_per_atom": 0.3, "unenhanced_sommerfeld_coefficient_mJ_per_K2_per_mol_of_atoms": 0.71, "density_g_per_cm3": 9.76, "volume_Å3_per_atom": 24.28, "magnetic_order": "none", "formation_energy_with_spin_orbit_eV_per_atom": -0.295, "band_gap_with_spin_orbit_eV": 0.0, "states_at_fermi_level_with_spin_orbit_per_eV_per_atom": 0.25, "dimensions_of_bonding": 3, "is_polar": false, "nearest_neighbours_Å": {"Ag–Bi": 2.95, "Bi–Bi": 3.1, "Sc–Bi": 3.17}, "neighbours": {"Sc": "8 Bi (4 at 3.17 and 4 at 3.28 Å) and 4 Ag at 3.41 Å [distorted cuboctahedron]", "Ag": "4 Bi at 2.95 Å, 4 Ag at 3.10 Å and 4 Sc at 3.41 Å [cuboctahedron]", "Bi1": "4 Bi at 3.10 Å and 4 Sc at 3.28 Å", "Bi2": "4 Ag at 2.95 Å and 4 Sc at 3.17 Å"}, "lowest_mixture_of_other_formulas": [{"formula": "ScBi", "space_group": "P6_3/mmc", "share_of_atoms": 0.5, "formation_energy_eV_per_atom": -0.864, "structure_is_from": "our own calculations"}, {"formula": "Ag", "share_of_atoms": 0.25}, {"formula": "Bi", "share_of_atoms": 0.25}], "energy_above_that_mixture_meV_per_atom": 110}, "notes_on_the_results": {"notes": ["No lower state came from starting with parallel spins.", "Its electrons could fill whole bands, but these overlap the next by at least 0.97 eV."], "on_the_method": {"known_error": "On compounds with a large volume per atom in our tests, it missed measured formation enthalpies by 0.06 eV per atom and volumes by 1.7% on average. Its competing phases and elements may have used any of our builds. Put on one zero, their energies agreed within 0.13 meV per atom in nine of ten, but about one magnetic run in fifty ended in another state."}}, "run_times": {"relaxation_and_ground_state": ["The learned potential PET-MAD, first guess at the structure, which DFT may not use (8 atoms): 8 s on 4 vCPUs (AMD EPYC).", "r²SCAN+rVV10 single point, 5 runs (8 atoms): from 11 s (192 k-points, light settings) to 16 s (486 k-points) on 4 vCPUs (AMD EPYC), summing to 65 s.", "r²SCAN+rVV10 relaxation, 2 runs (8 atoms, 5 steps): 9 s (196 k-points) and 11 s (486 k-points) on 16 vCPUs (AMD EPYC).", "r²SCAN+rVV10 single point with band energies (8 atoms, 256 k-points, bands at 126 k-points): 9 s on 16 vCPUs (AMD EPYC).", "r²SCAN+rVV10 single point with density of states (8 atoms, 147 k-points, 1,176-point k-mesh for the density of states): 7 s on 16 vCPUs (AMD EPYC).", "r²SCAN+rVV10+SOC single point with density of states (8 atoms, 147 k-points, 1,176-point k-mesh for the density of states): 25 s on 16 vCPUs (AMD EPYC).", "Together these used 21 vCPU-minutes."]}}